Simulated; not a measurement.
{"formula": "CsYZnSe3", "space_group": "Cmcm", "property": "electronic permittivity and Born charges", "method": {"name": "HSE06 perturbation theory, with the ions held, on the structure from r²SCAN+rVV10", "program": "dft", "known_error": "In our tests of HSE06 on 19 crystals without moments, the electronic permittivity was typically 2% from the measured one, and at worst 35% too low."}, "notes": ["Those differ slightly, which adds to the error of any difference between the runs, and can by itself fail a check.", "The indices and the reflectance, at normal incidence, hold well below the gap and above the vibrations, and the polarisability is by Clausius and Mossotti's relation. A single permittivity is a mean over directions, and the single index and the reflectance follow from the mean electronic permittivity. The principal indices are listed lowest first, and the birefringence is their spread.", "Tensors have x along a and y in the plane of a and b, and a Born tensor is that of the atom at its site's listed position, with a row for each direction of the field. An element's sites are numbered in the structure's order.", "The structure's stability wasn't tested in HSE06.", "The remaining notes are on the crystal's structure and ground state.", "The gap in r²SCAN+rVV10 is typically 20 to 30% too narrow, by our tests."], "caution": "Some of these results are doubtful; see the notes after them.", "structure": {"cell": {"a": 4.129, "b": 15.784, "c": 10.908}, "sites": [["Cs", "4c", 0, 0.2589, 0.25], ["Y", "4a", 0, 0, 0], ["Zn", "4c", 0, 0.5409, 0.25], ["Se", "4c", 0, 0.946, 0.25], ["Se", "8f", 0, 0.3807, 0.5587]], "relaxed_in": "r²SCAN+rVV10", "starting_structure": "a measured one from the Crystallography Open Database"}, "values": {"electronic_permittivity": 4.89, "refractive_index": 2.21, "principal_refractive_indices": [2.025, 2.294, 2.305], "birefringence": 0.28, "reflectance_below_the_gap": 0.142, "electronic_polarisability_Å3_per_formula_unit": 24.0, "electronic_permittivity_tensor": [[5.26, 0, 0], [0, 4.1, 0], [0, 0, 5.31]], "born_charges_e": [{"site": "Cs", "mean": 1.44, "tensor": [[1.14, 0, 0], [0, 1.92, 0], [0, 0, 1.27]]}, {"site": "Y", "mean": 3.42, "tensor": [[4.19, 0, 0], [0, 1.73, 0.37], [0, 0.5, 4.33]]}, {"site": "Zn", "mean": 1.57, "tensor": [[1.98, 0, 0], [0, 0.84, 0], [0, 0, 1.89]]}, {"site": "Se1", "mean": -2.22, "tensor": [[-2.31, 0, 0], [0, -1.21, 0], [0, 0, -3.12]]}, {"site": "Se2", "mean": -2.11, "tensor": [[-2.5, 0, 0], [0, -1.64, 0.07], [0, 0.17, -2.18]]}]}, "ground_state": {"method": "r²SCAN+rVV10", "program": "dft", "energy_above_hull_meV_per_atom": 0, "magnetic_order": "none"}, "notes_on_the_results": {"notes": ["The field's k-mesh was a little too coarse. So HSE06's response is corrected by two thirds of the change that r²SCAN shows from that mesh to a converged one, since HSE06's electronic permittivity changed by about that share in our tests. Uncorrected, the mean electronic permittivity is 4.84."]}, "run_times": {"this_property": ["HSE06 single point (12 atoms, 20 k-points): 16 s on 16 vCPUs (AMD EPYC).", "HSE06 DFPT permittivity and Born charges with their ground state (12 atoms, 20 k-points): 14 min on 32 vCPUs (AMD EPYC).", "r²SCAN DFPT permittivity and Born charges with their ground state (12 atoms, 20 k-points): 63 s on 16 vCPUs (AMD EPYC).", "r²SCAN DFPT permittivity and Born charges with their ground state (12 atoms, 81 k-points, further k-points of its own for the field's response): 76 s on 16 vCPUs (Intel Xeon).", "Together these used 8.1 vCPU-hours."]}}